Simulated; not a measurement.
{"formula": "NiRh5Ga4", "space_group": "P4/mmm", "property": "relaxed structure and formation energy", "method": {"name": "r²SCAN", "program": "dft", "known_error": "On magnetic metals in our tests, it missed measured formation enthalpies by 0.08 eV per atom and volumes by 2% on average. Its competing phases and elements may have used any of our builds. Put on one zero, their energies agreed within 0.13 meV per atom in nine of ten, but about one magnetic run in fifty ended in another state."}, "notes": ["A learned potential took the relaxation's first steps, and DFT finished it. No distortion of lower symmetry was looked for, except any that an order of spins or orbitals brings, so the crystal may be unstable against one.", "The hull is built from a list of measured and predicted phases of these elements, in the same method. Most of those were relaxed by a learned potential and then loosely by DFT, which in a few left the potential's cell as it was.", "In our tests the cohesive energies of 22 transition metals missed by 0.4 eV per atom on average, and a compound carries its elements' errors in proportion.", "The states at the Fermi level are averaged over about 0.1 eV.", "A label such as Rh1 counts that element's sites, in the structure's order.", "The formation energy is relative to ferromagnetic fcc Ni, fcc Rh and α-Ga.", "Our list of phases has no other structure of this formula, so none was compared.", "r²SCAN can give a metal moments that are too large, or that the real one lacks, and can choose the wrong order."], "caution": "Some of these results are doubtful; see the notes after them.", "structure": {"cell": {"a": 2.997, "c": 14.822}, "sites": [["Ni", "1a", 0, 0, 0], ["Rh", "1d", 0.5, 0.5, 0.5], ["Rh", "2h", 0.5, 0.5, 0.0981], ["Rh", "2h", 0.5, 0.5, 0.2992], ["Ga", "2g", 0, 0, 0.1928], ["Ga", "2g", 0, 0, 0.3979]], "relaxed_in": "r²SCAN", "before_relaxation": {"source": "a calculated one from the Alexandria database", "space_group": "P4/mmm", "cell": {"a": 3.034, "c": 14.996}, "sites": [["Ni", "1a", 0, 0, 0], ["Rh", "1d", 0.5, 0.5, 0.5], ["Rh", "2h", 0.5, 0.5, 0.0977], ["Rh", "2h", 0.5, 0.5, 0.2989], ["Ga", "2g", 0, 0, 0.192], ["Ga", "2g", 0, 0, 0.3976]]}}, "values": {"formation_energy_eV_per_atom": -0.588, "energy_above_hull_meV_per_atom": 38, "cohesive_energy_eV_per_atom": 4.91, "band_gap_eV": 0.0, "states_at_fermi_level_per_eV_per_atom": 0.37, "unenhanced_sommerfeld_coefficient_mJ_per_K2_per_mol_of_atoms": 0.88, "density_g_per_cm3": 10.63, "volume_Å3_per_atom": 13.31, "magnetic_order": "ferromagnetic", "kind_of_order_is_decided_in_this_method": false, "net_moment_μB_per_formula_unit": 1.73, "dimensions_of_bonding": 3, "is_polar": false, "nearest_neighbours_Å": {"Rh–Ga": 2.54, "Ni–Rh": 2.57}, "neighbours": {"Ni": "8 Rh at 2.57 Å, 2 Ga at 2.86 Å and 4 Ni at 3.00 Å", "Rh1": "8 Ga at 2.60 Å and 6 Rh (2 at 2.98 and 4 at 3.00 Å)", "Rh2": "4 Ga at 2.54 Å, 4 Ni at 2.57 Å and 6 Rh (1 at 2.91, 1 at 2.98 and 4 at 3.00 Å)", "Rh3": "8 Ga (4 at 2.57 and 4 at 2.64 Å) and 6 Rh (2 at 2.98 and 4 at 3.00 Å)", "Ga1": "8 Rh (4 at 2.54 and 4 at 2.64 Å), 1 Ni at 2.86 Å and 5 Ga (4 at 3.00 and 1 at 3.04 Å)", "Ga2": "8 Rh (4 at 2.57 and 4 at 2.60 Å) and 6 Ga (4 at 3.00, 1 at 3.03 and 1 at 3.04 Å)"}, "lowest_mixture_of_other_formulas": [{"formula": "NiRh6Ga5", "space_group": "Immm", "share_of_atoms": 0.6, "formation_energy_eV_per_atom": -0.647, "structure_is_from": "Alexandria"}, {"formula": "NiRh4Ga3", "space_group": "R-3m", "share_of_atoms": 0.4, "formation_energy_eV_per_atom": -0.594, "structure_is_by_analogy": true}], "energy_above_that_mixture_meV_per_atom": 38}, "notes_on_the_results": {"notes": ["The relaxed crystal is itself among the listed phases, one from Alexandria.", "The magnetic order is undecided, since the lowest states are too close to rank with confidence."]}, "run_times": {"relaxation_and_ground_state": ["The learned potential PET-OMat, first guess at the structure, which DFT may not use (10 atoms): 10 s on 4 vCPUs (AMD EPYC).", "r²SCAN single point, 8 runs (10 atoms): from 10 s (324 k-points, light settings) to 35 s (676 k-points, spin-polarised) on 4 vCPUs (AMD EPYC), summing to 2.6 min.", "r²SCAN single point, 10 runs (spin-polarised): from 13 s (20 atoms, 162 k-points, light settings) to 3.5 min (40 atoms, 196 k-points) on 16 vCPUs (AMD EPYC), summing to 8.0 min.", "r²SCAN relaxation, 3 runs (spin-polarised): from 13 s (10 atoms, 288 k-points, 5 steps) to 2.1 min (40 atoms, 80 k-points, 6 steps) on 16 vCPUs (AMD EPYC), summing to 3.1 min.", "r²SCAN single point, 4 runs (20 atoms, 200 k-points, spin-polarised, light settings): 56 to 91 s each on 16 vCPUs (AMD EPYC), summing to 5.1 min.", "r²SCAN single point with band energies (10 atoms, 784 k-points, bands at 169 k-points, spin-polarised): 23 s on 16 vCPUs (AMD EPYC).", "Together these used 4.6 vCPU-hours."]}}